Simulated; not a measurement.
{"formula": "Pb2PuCl8", "space_group": "C2/m", "property": "Bader charges", "method": {"name": "r²SCAN+rVV10, with Bader's analysis of the density", "program": "our DFT code", "known_error": "In our tests on over 100 crystals, our DFT code's and VASP's mean charges of an element differed by 0.01 e in the median, and by about 0.3 e at most, in perchlorates, where our DFT code's match a calculation with all the electrons."}, "notes": ["Sites are numbered by element in the order of the structure's list, and are given only where an element's atoms differ by 0.05 e or more.", "A Bader charge is not an oxidation state: in a salt it's usually smaller, and in an alloy it also counts how the atoms share the space.", "Our own script averages the atoms' charges, and gives any maximum of the density on a bond between two like atoms of a non-metal or metalloid to those atoms.", "The values leave out spin–orbit coupling.", "The remaining notes are on the crystal's structure and ground state.", "A partly filled 5f shell has several states in r²SCAN, and a calculation can end in one that is up to 0.1 eV per atom above the lowest, with another gap and another ranking of the magnetic orders.", "r²SCAN+rVV10 can choose the wrong magnetic order, or give one to a crystal that really has none."], "caution": "The crystal's structure or ground state is in some doubt; see the notes after the results.", "structure": {"cell": {"a": 12.194, "b": 9.103, "c": 6.057, "beta": 108.24}, "sites": [["Pb", "4i", 0.3487, 0, 0.6041], ["Pu", "2a", 0, 0, 0], ["Cl", "4i", 0.1259, 0, 0.7368], ["Cl", "4i", 0.4147, 0, 0.1973], ["Cl", "8j", 0.1496, 0.1926, 0.2467]], "relaxed_in": "r²SCAN+rVV10", "starting_structure": "a calculated one from the Alexandria database"}, "values": {"mean_charges_e": {"Pb": 1.38, "Pu": 2.26, "Cl": -0.63}, "charges_of_unlike_sites_e": {"Cl1": -0.59, "Cl2": -0.65, "Cl3": -0.64}, "mean_basin_volumes_Å3": {"Pb": 23.5, "Pu": 18.1, "Cl": 31.4}}, "ground_state": {"method": "r²SCAN+rVV10", "program": "our DFT code", "energy_above_hull_meV_per_atom": 49, "magnetic_order": "ferromagnetic", "kind_of_order_is_decided_in_this_method": false}, "notes_on_the_results": {"notes": ["The remaining notes are on the crystal's structure and ground state.", "The ground state's moments on plutonium are the spins alone, without the orbital moments that spin–orbit coupling brings. The real moments on plutonium, and their order, may be quite different, or they may vanish.", "The magnetic order is undecided, since the lowest states are too close to rank with confidence.", "The magnetic order is in doubt, since the runs that ranked the orders may have filled the orbitals differently.", "r²SCAN puts the filled 5f levels of plutonium too high and the empty ones too low, so the real gap may be much wider than r²SCAN's, as it was by 1.5 to 2 eV in our tests of three dioxides. The ground state leaves out spin–orbit coupling, which may narrow or close its gap."]}, "run_times": {"this_property": ["Our DFT code, r²SCAN+rVV10 single point with Bader charges (11 atoms, 126 k-points, spin-polarised): 76 s on 16 vCPUs (Intel Xeon)."]}}